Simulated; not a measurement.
{"formula": "Li4P4O8N4H4·4H2O", "space_group": "P-1", "property": "electric field gradients and quadrupole couplings", "method": {"name": "r²SCAN", "program": "dft", "known_error": "In our tests on 74 crystals, 83 quadrupole couplings of various elements lay typically 10% from the measured ones, and within 25% four times in five, though small ones can be far off."}, "notes": ["The gradients are for atoms at rest. Vzz is the tensor's principal value of largest size. A coupling is the size of eQVzz/h, for the isotope's tabulated quadrupole moment Q (Stone, IAEA, INDC(NDS)-0833, 2021). A site's number counts its element's sites in the structure's order.", "Our tests had no ²H, and no ¹⁴N in a molecule. Where water or a CH₃, NH₃ or NH₄ group turns, a measured coupling is an average, and can be far smaller.", "The remaining notes are on the crystal's structure and ground state.", "The gap in r²SCAN is typically 20 to 30% too narrow, by our tests."], "caution": "Some of these results are doubtful; see the notes after them.", "structure": {"cell": {"a": 4.86, "b": 8.482, "c": 8.788, "alpha": 101.76, "beta": 102.57, "gamma": 94.29}, "sites": [["Li", "2i", 0.1332, 0.1385, 0.501], ["Li", "2i", 0.1904, 0.4307, 0.0739], ["P", "2i", 0.3957, 0.7732, 0.0052], ["P", "2i", 0.4771, 0.9254, 0.7275], ["O", "2i", 0.1357, 0.334, 0.6641], ["O", "2i", 0.2108, 0.6174, 0.9874], ["O", "2i", 0.2469, 0.9707, 0.6056], ["O", "2i", 0.2886, 0.2317, 0.9572], ["O", "2i", 0.3334, 0.4894, 0.3058], ["O", "2i", 0.3161, 0.1795, 0.3363], ["N", "2i", 0.2979, 0.8329, 0.8335], ["N", "2i", 0.3188, 0.9112, 0.1499], ["H", "2i", 0.0268, 0.6047, 0.3354], ["H", "2i", 0.0832, 0.8253, 0.7908], ["H", "2i", 0.1076, 0.9045, 0.1467], ["H", "2i", 0.1773, 0.3035, 0.7676], ["H", "2i", 0.351, 0.384, 0.3354], ["H", "2i", 0.4744, 0.4531, 0.6682]], "relaxed_in": "r²SCAN", "starting_structure": "a calculated one from the Materials Project"}, "values": {"sites": {"Li1": {"Vzz_1e21_V_per_m2": -0.052, "asymmetry": 0.25, "isotope": "7Li", "quadrupole_coupling_size_MHz": 0.051, "highest_NQR_line_MHz": 0.026}, "Li2": {"Vzz_1e21_V_per_m2": -0.089, "asymmetry": 0.48, "isotope": "7Li", "quadrupole_coupling_size_MHz": 0.086, "highest_NQR_line_MHz": 0.045}, "P1": {"Vzz_1e21_V_per_m2": -3.5, "asymmetry": 0.57}, "P2": {"Vzz_1e21_V_per_m2": -3.87, "asymmetry": 0.64}, "O1": {"Vzz_1e21_V_per_m2": -13.6, "asymmetry": 0.81, "isotope": "17O", "quadrupole_coupling_size_MHz": 8.39, "highest_NQR_line_MHz": 2.29}, "O2": {"Vzz_1e21_V_per_m2": 8.12, "asymmetry": 0.29, "isotope": "17O", "quadrupole_coupling_size_MHz": 5.03, "highest_NQR_line_MHz": 1.48}, "O3": {"Vzz_1e21_V_per_m2": 8.36, "asymmetry": 0.09, "isotope": "17O", "quadrupole_coupling_size_MHz": 5.18, "highest_NQR_line_MHz": 1.55}, "O4": {"Vzz_1e21_V_per_m2": 7.48, "asymmetry": 0.04, "isotope": "17O", "quadrupole_coupling_size_MHz": 4.63, "highest_NQR_line_MHz": 1.39}, "O5": {"Vzz_1e21_V_per_m2": -12.8, "asymmetry": 0.84, "isotope": "17O", "quadrupole_coupling_size_MHz": 7.93, "highest_NQR_line_MHz": 2.15}, "O6": {"Vzz_1e21_V_per_m2": 8.29, "asymmetry": 0.11, "isotope": "17O", "quadrupole_coupling_size_MHz": 5.13, "highest_NQR_line_MHz": 1.54}, "N1": {"Vzz_1e21_V_per_m2": -8.43, "asymmetry": 0.06, "Vzz_axis": "at 87° to the line to its nearest atom, an H", "isotope": "14N", "quadrupole_coupling_size_MHz": 4.17, "highest_NQR_line_MHz": 3.19}, "N2": {"Vzz_1e21_V_per_m2": -8.47, "asymmetry": 0.04, "Vzz_axis": "at 86° to the line to its nearest atom, an H", "isotope": "14N", "quadrupole_coupling_size_MHz": 4.19, "highest_NQR_line_MHz": 3.18}, "H1": {"Vzz_1e21_V_per_m2": 3.54, "asymmetry": 0.12, "isotope": "2H", "quadrupole_coupling_size_MHz": 0.244, "highest_NQR_line_MHz": 0.191}, "H2": {"Vzz_1e21_V_per_m2": 3.21, "asymmetry": 0.19, "isotope": "2H", "quadrupole_coupling_size_MHz": 0.222, "highest_NQR_line_MHz": 0.177}, "H3": {"Vzz_1e21_V_per_m2": 3.4, "asymmetry": 0.16, "isotope": "2H", "quadrupole_coupling_size_MHz": 0.235, "highest_NQR_line_MHz": 0.186}, "H4": {"Vzz_1e21_V_per_m2": 3.5, "asymmetry": 0.13, "isotope": "2H", "quadrupole_coupling_size_MHz": 0.242, "highest_NQR_line_MHz": 0.189}, "H5": {"Vzz_1e21_V_per_m2": 3.23, "asymmetry": 0.12, "isotope": "2H", "quadrupole_coupling_size_MHz": 0.223, "highest_NQR_line_MHz": 0.174}, "H6": {"Vzz_1e21_V_per_m2": 3.51, "asymmetry": 0.12, "isotope": "2H", "quadrupole_coupling_size_MHz": 0.243, "highest_NQR_line_MHz": 0.189}}}, "ground_state": {"method": "r²SCAN", "program": "dft", "energy_above_hull_meV_per_atom": 64, "magnetic_order": "none"}, "notes_on_the_results": {"notes": ["By Löwdin's projections, N1's p orbital along the axis of Vzz holds 1.79 electrons, and the two across it 1.37 each on average; N2's p orbital along the axis of Vzz holds 1.79 electrons, and the two across it 1.37 each on average. These counts move charge from anions to cations, so they compare only between sites with like neighbours, and to about 0.03 electron. In our tests such counts followed large changes of a gradient, but not always those of about 10%.", "Where the asymmetry is near 1, Vzz's sign and axis say little."]}, "run_times": {"this_property": ["r²SCAN single point with electric field gradients (36 atoms, 128 k-points): 14 s on 16 vCPUs (AMD EPYC).", "r²SCAN single point (36 atoms, 128 k-points): 20 s on 16 vCPUs (AMD EPYC).", "Together these used 9.1 vCPU-minutes."]}}